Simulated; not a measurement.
{"formula": "Li5MnH8", "space_group": "Cmmm", "property": "effective masses", "method": {"name": "r²SCAN without spin–orbit coupling or phonons, as the bare bands' conductivity masses, averaged over each edge's carriers at 300 K", "program": "The DFT code and BoltzTraP2 26.3.1"}, "notes": ["A carrier's mass is the harmonic mean over directions.", "The distance to the next band is the least at one k-point, among the states within 0.1 eV of the edge.", "The moments are held in their order, which a real crystal may have lost at 300 K. Another order, even of nearly the same energy, can halve or double a heavy mass.", "Values are capped at 50 mₑ. A heavier mass is only rough, and the interpolation's noise can make it far too light.", "The remaining notes are on the crystal's structure and ground state.", "r²SCAN can choose the wrong magnetic order, or give one to a crystal that really has none."], "caution": "Some of these results are doubtful; see the notes after them.", "values": {"electron_mass_mₑ": 3.7, "electron_masses_by_direction_mₑ": {"along b": 2.1, "along a": 2.9, "along c": "over 50"}, "electron_density_of_states_mass_mₑ": 5.2, "effective_density_of_conduction_states_at_300_K_per_cm3": 3e+20, "distance_to_the_next_conduction_band_of_its_spin_eV": 0.13, "hole_mass_mₑ": 24, "hole_masses_by_direction_mₑ": {"along b": 15, "along a": 29, "along c": 42}, "hole_density_of_states_mass_mₑ": 9.1, "effective_density_of_valence_states_at_300_K_per_cm3": 6.9e+20, "distance_to_the_next_valence_band_of_its_spin_eV": 1.12}, "structure": {"cell": {"a": 5.524, "b": 7.844, "c": 5.69}, "sites": [["Li", "2a", 0, 0, 0], ["Li", "8m", 0.25, 0.25, 0.2417], ["Mn", "2d", 0, 0, 0.5], ["H", "4i", 0, 0.2503, 0], ["H", "4j", 0, 0.2093, 0.5], ["H", "8o", 0.2064, 0, 0.2904]], "relaxed_in": "r²SCAN", "starting_structure": "a calculated one, made by putting other elements into a structure from the Materials Project or the Crystallography Open Database and relaxing it with the learned potential PET-OMat"}, "ground_state": {"method": "r²SCAN", "program": "dft", "energy_above_hull_meV_per_atom": 27, "magnetic_order": "antiferromagnetic"}, "notes_on_the_results": {"notes": ["Electrons: 2.09 mₑ along b, 2.93 along a and 33000 along c, with a harmonic mean of 3.66. Their density-of-states mass, with all bands and valleys, is 5.24 mₑ. At the edge's own wavevector, the next band of its spin lies 0.13 eV higher. Among the states within 0.1 eV of the edge, that vertical distance is no smaller.", "The gap of these bands, 0.85 eV, is well under HSE06's, 2.85, but HSE06 can overstate the gaps of such compounds, so either may be the nearer.", "The magnetic cell is twice as large as the crystal's primitive cell. That folds the bands, so the next band can be the same one, brought from another wavevector.", "The remaining notes are on the crystal's structure and ground state.", "Without a U, the gap in r²SCAN of a compound with moments on an open d shell can be several times too narrow."], "on_the_method": {"known_error": "We have no test on magnets or on bands as narrow as its electrons' and holes', whose masses depend strongly on the functional, and whose real carriers often hop as small polarons."}}, "run_times": {"this_property": ["r²SCAN single point with band energies, 6 runs (28 atoms, 180 k-points, spin-polarised): from 7 s (bands at 46 k-points) to 45 s (bands at 320 k-points) on 16 vCPUs, summing to 2.0 min.", "BoltzTraP2, band interpolation and Boltzmann transport (28 atoms, 6 bands, 452 irreducible k-points): 6 s on 4 vCPUs (AMD EPYC).", "Together these used 33 vCPU-minutes."]}}